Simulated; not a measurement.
{"formula": "Ca2Ir2GaGe3", "space_group": "Cm", "property": "orbital make-up of the electronic states", "method": {"name": "r²SCAN, with Löwdin's projections of the states", "program": "our DFT code", "known_error": "In our tests on 61 crystals, our DFT code and VASP agreed within 0.05 eV on a centre and 1 point on a share nine times in ten, but another choice of orbitals often changes a share by 10 to 60% of itself, and typically moves a centre by 0.1 eV, or by 0.3 for an early metal's d and 0.7 for a metal's p."}, "notes": ["Our DFT code projects the states on free atoms' orbitals, made orthogonal by Löwdin's method, and our own script averages over energy, so counts and shares are approximate.", "A shell's centre is the mean energy of the middle 80% of its filled states, over all its element's atoms, and its marks are the means around their 10% and 90% points. Its count includes its share of the bonds, so a formally empty shell has one too.", "Energies are from the Fermi level, and states are counted down to −12 eV, or −17 for Ga 4s, Ga 4p, Ge 4s and Ge 4p. A shell may have gaps between its marks, so its centre is a mean and needn't be a level. Weight in a distant band can pull a mark far out, and the centre too.", "Densities of states are of both spins, and are converged to about 5%, except beside narrow peaks and in dips. Those at the Fermi level are averaged over about 0.1 eV, so beside a steep edge they take in its tail.", "The rest of the states lies in shells that aren't named, such as most elements' outer s, or in no orbital, as between the atoms. Most metals' empty p shells aren't projected on, so their neighbours' counts and shares take in part of that weight.", "The empty d shell of Ca is projected on for the shares, and not for the counts.", "The d shell of Ca is wide enough to take in part of the neighbours' states, so its weight at the Fermi level can be too high.", "These states are calculated without spin–orbit coupling, which would split Ir 5d."], "structure": {"cell": {"a": 10.598, "b": 4.117, "c": 6.935, "beta": 90.52}, "sites": [["Ca", "2a", 0, 0, 0], ["Ca", "2a", 0.135, 0, 0.5032], ["Ir", "2a", 0.2782, 0, 0.9972], ["Ir", "2a", 0.8568, 0, 0.5095], ["Ga", "2a", 0.4163, 0, 0.3025], ["Ge", "2a", 0.4173, 0, 0.6985], ["Ge", "2a", 0.7167, 0, 0.8051], ["Ge", "2a", 0.7232, 0, 0.2047]], "relaxed_in": "r²SCAN", "starting_structure": "a calculated one from the Open Quantum Materials Database"}, "values": {"filled_shells": {"Ir 5d": {"electrons_per_atom": 8.2, "centre_eV": -2.98, "lower_mark_eV": -5.3, "upper_mark_eV": -1.2}, "Ga 4s": {"electrons_per_atom": 1.3, "centre_eV": -6.53, "lower_mark_eV": -9.6, "upper_mark_eV": -2.1}, "Ga 4p": {"electrons_per_atom": 2.4, "centre_eV": -3.18, "lower_mark_eV": -8.3, "upper_mark_eV": -0.6}, "Ge 4s": {"electrons_per_atom": 1.5, "centre_eV": -8.87, "lower_mark_eV": -11.1, "upper_mark_eV": -3.3}, "Ge 4p": {"electrons_per_atom": 3.0, "centre_eV": -3.45, "lower_mark_eV": -7.0, "upper_mark_eV": -0.7}}, "states_at_the_fermi_level_per_eV_per_atom": 0.38, "mean_states_per_eV_per_atom_in_ranges_from_the_fermi_level": {"−1.5 to 0 eV": 0.5, "−0.3 to 0 eV": 0.41, "0 to 0.3 eV": 0.34, "0 to 1.5 eV": 0.33}, "shares_at_the_fermi_level_percent": {"Ge 4p": 32, "Ir 5d": 28, "Ca 3d": 18, "Ga 4p": 10, "Ge 4s": 4, "Ga 4s": 1, "the rest": 8}, "states_at_the_fermi_level_per_eV_per_atom_of_its_element": {"Ca 3d": 0.28, "Ir 5d": 0.42, "Ga 4s": 0.041, "Ga 4p": 0.29, "Ge 4s": 0.036, "Ge 4p": 0.32}}, "ground_state": {"method": "r²SCAN", "program": "our DFT code", "energy_above_hull_meV_per_atom": 53, "magnetic_order": "none"}, "notes_on_the_results": {"notes": ["Within 1.5 eV of the Fermi level the density of states, per eV and atom and averaged over about 0.1 eV, is highest (0.63) at −1.30 eV. Within 1.5 eV of the Fermi level it is lowest (0.28) at +1.15 eV."]}, "run_times": {"this_property": ["Our DFT code, r²SCAN single point with density of states, 2 runs (8 atoms, 405 k-points, 2,890-point k-mesh for the density of states): 75 to 86 s each on 16 vCPUs (AMD EPYC).", "Of these, the runs added for the analysis of the shells (methods run: r²SCAN) used 20 vCPU-minutes.", "Of these, the runs added for the analysis of the Fermi level (methods run: r²SCAN) used 23 vCPU-minutes.", "A calculation may also rest on runs that weren't added for it."]}}